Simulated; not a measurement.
{"material": "amorphous Si₅₅La₃₅Al₁₀ oxynitride with 34% N", "family": "silicate glasses and oxynitrides", "design": {"base": "Si", "second": "La", "second_percent": 35, "third": "Al", "third_percent": 10, "fourth": null, "fourth_percent": 0, "nitrogen": 34}, "nominal_atomic_percent": {"Al": 3.97, "La": 13.9, "N": 20.49, "O": 39.78, "Si": 21.85}, "method": "One cell of this glass, which learned potentials quenched from the melt and DFT then relaxed. One cell's values scatter about the glass's. Springs kept the hot anions from pairing. So fast a quench leaves more disorder than a real glass has, and the composition may really crystallise or unmix. VASP then calculated the cells in r²SCAN+rVV10 at one k-point, without spin. A cell counts as relaxed if no force is over 0.15 eV/Å. A learned potential proposes how the ions follow a strain or a field, and directions in which it slides are pinned. That can leave one cell's modulus a fifth too high. The moduli are Voigt's averages, an upper bound. Neighbours are counted within 1.32 times the cation's usual distance to its three nearest anions, and their means are over the cations. The mean bond length averages each kind of bond's median. The formation energy is from the elements' crystals and molecules, whose runs had their own cutoff and k-meshes, with no correction. The electrons' responses are plain r²SCAN's. The spectrum is of independent electrons on a finer mesh, with the empty bands raised by HSE06's shift. Tauc's line is fitted where α is 30,000 to 200,000 per cm, and no gap is given where it ends well below the cells' lowest transitions. The index is at 633 nm, from ε∞ in a finite field, with that spectrum's dispersion.", "check_against_measurements": {"summary": "Against measurements on dense films and bulk glasses of oxides and oxynitrides, this method's mean error, and its root-mean-square error in a change, were: density 1% low and 5% (45 cases); Young's modulus 18% low and 21% (29 cases); index 1% high and 3% (34 cases); dielectric constant κ 3% low and 37% (76 cases); Tauc gap 13% low and 23% (31 cases, and 1 with no value). Over amorphous materials of all sorts, they were 1% high and 2% for 50 bond lengths, and 1% high and 13% for 53 coordination numbers. No formation energy or thermal conductivity was compared.", "properties": {"density": {"bar": "met", "least_change_taken_as_resolved": "12%"}, "Young's modulus": {"bar": "missed, with an error in a change of 21% (23% among films), against a bar of 11% and 64% for predicting no change", "least_change_taken_as_resolved": "26%"}, "refractive index": {"bar": "missed, with an error in a change of 4.1% among films, against a bar of 3.5% and 19% for predicting no change", "least_change_taken_as_resolved": "7%"}, "dielectric constant κ": {"bar": "missed, with an error in a change of 37% (45% among films), against a bar of 15% and 90% for predicting no change", "least_change_taken_as_resolved": "45%"}, "Tauc gap": {"bar": "missed, with an error in a change of 23%, against a bar of 9% and 39% for predicting no change", "least_change_taken_as_resolved": "26%"}, "mean bond length": {"bar": "missed, with an error in a change of 2.7% among films, against a bar of 2% and 22% for predicting no change", "least_change_taken_as_resolved": "4%"}, "mean coordination number": {"bar": "missed, with an error in a change of 13% (15% among films), against a bar of 10% and 69% for predicting no change", "least_change_taken_as_resolved": "17%"}}}, "atoms_in_the_cell": {"Al": 4, "La": 14, "N": 20, "O": 39, "Si": 21}, "density_g_per_cm3": 4.495, "youngs_modulus_gpa": 129.0, "mean_coordination": 5.308, "mean_bond_length_angstrom": 2.146, "formation_energy_ev_per_atom": -2.656, "bulk_modulus_gpa": 115.577, "shear_modulus_gpa": 49.088, "failures": [], "structure_from_the_learned_potential": {"cubic_cell_side_angstrom": 10.958, "positions_angstrom": {"Al": [[8.469, 0.156, 8.464], [9.356, 10.411, 0.534], [10.732, 2.309, 0.534], [9.961, 4.584, 10.068]], "La": [[1.995, 5.314, 0.985], [4.124, 8.562, 10.063], [2.616, 1.103, 9.096], [7.333, 10.046, 4.404], [10.132, 8.352, 6.071], [7.294, 1.933, 0.788], [7.097, 5.945, 10.909], [6.706, 3.342, 7.909], [5.322, 2.156, 4.289], [2.303, 5.047, 8.133], [3.38, 8.838, 5.658], [9.524, 7.822, 2.238], [7.37, 5.847, 4.611], [0.145, 4.729, 5.123]], "N": [[9.271, 3.825, 0.706], [7.092, 1.17, 9.194], [3.115, 0.41, 6.192], [1.47, 2.265, 7.417], [6.845, 3.774, 2.254], [5.557, 0.508, 2.215], [1.778, 9.705, 9.749], [3.337, 7.027, 3.661], [9.157, 9.987, 9.721], [9.321, 6.105, 6.191], [4.695, 4.473, 3.969], [5.612, 6.2, 1.989], [5.508, 8.814, 2.579], [9.212, 3.947, 3.675], [8.711, 10.58, 6.63], [8.542, 5.038, 8.965], [5.885, 10.021, 10.826], [4.586, 1.526, 10.837], [4.635, 10.81, 8.471], [0.099, 9.786, 1.27]], "O": [[9.448, 1.148, 0.828], [4.265, 3.935, 1.273], [0.697, 7.113, 4.65], [6.866, 5.963, 7.09], [8.418, 7.718, 8.211], [1.041, 1.014, 10.931], [7.675, 1.457, 3.857], [8.928, 7.549, 10.852], [0.845, 7.041, 2.09], [0.551, 5.373, 10.283], [8.372, 5.935, 2.189], [2.939, 10.553, 0.995], [9.812, 1.575, 7.852], [5.945, 3.77, 10.23], [1.496, 8.744, 7.107], [8.212, 7.964, 4.357], [0.888, 0.672, 3.052], [10.798, 2.933, 9.72], [10.905, 4.276, 7.521], [10.128, 9.684, 3.811], [2.604, 5.276, 5.785], [3.486, 7.472, 1.033], [3.138, 3.614, 9.924], [0.413, 0.329, 5.944], [10.776, 7.927, 8.858], [3.246, 1.74, 2.522], [4.71, 4.848, 7.809], [1.74, 2.367, 4.638], [7.285, 3.428, 5.486], [4.643, 7.421, 6.891], [2.394, 7.207, 9.006], [5.431, 10.275, 5.801], [5.608, 6.837, 9.303], [5.37, 1.837, 6.651], [1.999, 4.748, 3.355], [1.74, 9.18, 3.466], [0.914, 2.926, 1.84], [9.669, 2.14, 5.429], [7.918, 9.962, 1.663]], "Si": [[0.453, 10.113, 2.947], [5.364, 4.62, 2.385], [4.492, 3.268, 10.742], [8.49, 6.116, 7.653], [1.355, 8.438, 8.704], [4.062, 0.759, 1.424], [6.183, 9.952, 1.539], [5.388, 6.319, 7.774], [3.232, 5.307, 4.278], [8.554, 4.308, 2.165], [1.686, 2.066, 2.987], [1.744, 1.34, 6.004], [1.383, 10.396, 0.285], [9.299, 8.33, 9.475], [4.543, 7.456, 2.308], [4.702, 0.366, 6.834], [5.703, 0.329, 9.713], [1.659, 7.51, 3.397], [9.853, 0.794, 6.329], [8.428, 2.725, 4.537], [0.008, 2.78, 8.091]]}}, "structure_relaxed_by_dft": {"cubic_cell_side_angstrom": 10.942, "positions_angstrom": {"Al": [[8.449, 0.162, 8.451], [9.344, 10.4, 0.532], [10.712, 2.317, 0.527], [9.95, 4.573, 10.028]], "La": [[1.998, 5.314, 0.946], [4.124, 8.55, 10.025], [2.596, 1.085, 9.09], [7.343, 10.04, 4.4], [10.119, 8.343, 6.075], [7.275, 1.903, 0.816], [7.106, 5.909, 10.909], [6.72, 3.341, 7.896], [5.301, 2.15, 4.291], [2.307, 5.017, 8.098], [3.364, 8.831, 5.645], [9.508, 7.83, 2.25], [7.335, 5.825, 4.569], [0.136, 4.715, 5.11]], "N": [[9.268, 3.822, 0.691], [7.078, 1.179, 9.184], [3.122, 0.413, 6.171], [1.471, 2.259, 7.412], [6.85, 3.783, 2.246], [5.538, 0.517, 2.232], [1.774, 9.673, 9.747], [3.321, 7.01, 3.654], [9.148, 9.98, 9.704], [9.306, 6.098, 6.174], [4.696, 4.463, 3.969], [5.63, 6.205, 2.021], [5.485, 8.817, 2.604], [9.212, 3.937, 3.664], [8.699, 10.557, 6.611], [8.517, 5.022, 8.939], [5.868, 10.021, 10.828], [4.593, 1.527, 10.826], [4.622, 10.794, 8.472], [0.089, 9.777, 1.287]], "O": [[9.433, 1.153, 0.82], [4.27, 3.948, 1.264], [0.676, 7.101, 4.633], [6.844, 5.964, 7.062], [8.384, 7.71, 8.201], [1.044, 1.012, 10.926], [7.668, 1.455, 3.828], [8.914, 7.544, 10.846], [0.837, 7.027, 2.075], [0.557, 5.351, 10.238], [8.39, 5.93, 2.195], [2.943, 10.537, 1.0], [9.787, 1.572, 7.834], [5.948, 3.762, 10.205], [1.504, 8.72, 7.108], [8.198, 7.952, 4.34], [0.891, 0.695, 3.063], [10.784, 2.915, 9.701], [10.879, 4.261, 7.495], [10.104, 9.701, 3.832], [2.587, 5.263, 5.767], [3.511, 7.447, 1.01], [3.139, 3.618, 9.906], [0.425, 0.318, 5.936], [10.744, 7.905, 8.836], [3.239, 1.762, 2.508], [4.704, 4.828, 7.786], [1.746, 2.377, 4.642], [7.276, 3.415, 5.468], [4.596, 7.433, 6.935], [2.383, 7.167, 9.021], [5.425, 10.248, 5.795], [5.61, 6.801, 9.312], [5.37, 1.833, 6.65], [2.006, 4.711, 3.328], [1.731, 9.173, 3.457], [0.899, 2.938, 1.825], [9.669, 2.129, 5.411], [7.902, 9.963, 1.672]], "Si": [[0.444, 10.124, 2.956], [5.364, 4.621, 2.384], [4.494, 3.261, 10.721], [8.462, 6.111, 7.634], [1.349, 8.404, 8.708], [4.057, 0.768, 1.421], [6.16, 9.942, 1.553], [5.374, 6.306, 7.771], [3.227, 5.289, 4.261], [8.563, 4.299, 2.156], [1.684, 2.098, 2.982], [1.75, 1.341, 5.999], [1.382, 10.372, 0.298], [9.272, 8.326, 9.46], [4.541, 7.45, 2.312], [4.698, 0.359, 6.836], [5.691, 0.339, 9.707], [1.653, 7.497, 3.386], [9.846, 0.783, 6.312], [8.426, 2.718, 4.52], [0.005, 2.768, 8.076]]}}, "run_times": ["melt and quench on the learned potential PET-MAD-S 1.6 (with VASP's single points, to correct its pressure), 6 runs (98 to 101 atoms): 6,714 to 7,784 s each on 4 vCPUs (AMD EPYC).", "r²SCAN+rVV10 relaxation in VASP, 6 runs (98 to 101 atoms): 609 to 1,370 s each on 16 vCPUs (AMD EPYC).", "r²SCAN response to a field in VASP, 4 runs (98 to 101 atoms): 1,846 to 5,450 s each on 16 vCPUs (AMD EPYC).", "r²SCAN+rVV10 force constants in VASP, 4 runs (98 to 101 atoms): 630 to 1,863 s each on 16 vCPUs (AMD EPYC, Intel Xeon).", "r²SCAN+rVV10 elastic constants in VASP, 6 runs (98 to 101 atoms): 1,022 to 2,632 s each on 16 vCPUs (AMD EPYC, Intel Xeon).", "HSE06 levels in VASP, 4 runs (98 to 101 atoms): 171 to 1,040 s each on 16 vCPUs (AMD EPYC).", "r²SCAN optical spectrum in VASP, 4 runs (98 to 101 atoms): 939 to 1,071 s each on 16 vCPUs (AMD EPYC, Intel Xeon)."]}